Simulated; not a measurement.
{"formula": "Mo2NiB2", "space_group": "Immm", "property": "surface energy and work function", "of": {"face": "(0 1 1)", "termination": "half a plane of Ni, with MoB at 1.14 Å beneath it as cut"}, "method": {"name": "r²SCAN on a slab", "program": "dft", "known_error": "In our r²SCAN tests, work functions were 0.2 eV too low on average and up to 0.7 (37 faces of 16 crystals), and five elements' mean surface energies within 21% of measurement; compounds' are untested."}, "notes": ["The slab has no spin, so any moment that Ni would take up at the face is left out.", "The surface stress is rough: in our test on one face of a metal, it went from 0.8 to 1.9 N/m with the mesh and the thickness.", "The cut leaves half of one plane on each side, and a face that ends in a whole plane can have very different values.", "The cut breaks 29.9 Mo–Ni (2.65 to 2.67 Å), 15.0 Mo–B (2.52 Å), 15.0 Mo–Mo (2.86 Å) and 15.0 Ni–B (2.08 Å) bonds per nm², for the two new faces together.", "The slab is bare and stoichiometric. A learned potential (PET-OMat) chose its cut and starting positions, from which r²SCAN relaxed it. A reconstruction may have been missed, and no other thickness was tried."], "values": {"surface_energy_J_per_m2": 3.46, "work_function_eV": 4.57, "tensile_surface_stress_averaged_over_directions_N_per_m": 3.9, "outer_atoms_move_out_from_slab_middle_A": {"Ni": -0.09}}, "structure": {"cell": {"a": 3.178, "b": 4.54, "c": 7.079}, "sites": [["Mo", "4i", 0, 0, 0.3004], ["Ni", "2b", 0, 0.5, 0.5], ["B", "4g", 0, 0.297, 0]], "relaxed_in": "r²SCAN", "starting_structure": "a measured one from the Crystallography Open Database", "slab": {"atoms": 40, "thickness_A": 15.3, "surface_cell": {"a": 3.18, "b": 8.41, "gamma": 90.0}}}, "ground_state": {"method": "r²SCAN", "program": "dft", "energy_above_hull_meV_per_atom": 0, "magnetic_order": "none"}, "notes_on_the_results": {"notes": ["Another cut of this face gives 3.53 J/m², as the mean of its two sides."]}, "run_times": {"this_property": ["The learned potential PET-OMat, first guess at the structure, which DFT may not use (5 atoms): 8 s on 4 vCPUs (Intel Xeon).", "The learned potential PET-OMat, screening and relaxations of candidate slabs, 3 runs (at most 112 atoms): from 37 s (1 face) to 1.9 min (12 faces) on 16 vCPUs (AMD EPYC), summing to 3.2 min.", "r²SCAN relaxation in a fixed cell, 5 runs (cell with vacuum, 5 steps): from 23 s (20 atoms, 96 k-points) to 68 s (40 atoms, 60 k-points) on 16 vCPUs, summing to 4.2 min.", "r²SCAN single point, 5 runs: from 34 s (10 atoms, 2,023 k-points) to 3.3 min (30 atoms, 130 k-points, cell with vacuum) on 4 vCPUs, summing to 9.4 min.", "r²SCAN single point, 5 runs: from 7 s (5 atoms, 17×17×17 k-mesh) to 48 s (40 atoms, 102 k-points, cell with vacuum) on 16 vCPUs (AMD EPYC), summing to 2.5 min.", "Together these used 3.3 vCPU-hours.", "These runs were for 5 cuts of its faces together."]}}